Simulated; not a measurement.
{"formula": "UCl4F", "space_group": "I4/m", "property": "magnetic ordering temperature, exchange couplings and magnons", "method": {"name": "r²SCAN+rVV10 fit to collinear orders' energies, with a classical Monte Carlo", "program": "The DFT code and UppASD 6.0.2", "known_error": "Our tests had too few crystals with such spins to give its error."}, "notes": ["These values belong to the calculated collinear order, which may well not be the real one, and another order would have others.", "The couplings are from the energies of collinear orders, with the relaxed crystal held. 16 runs were made, in cells of up to 24 atoms. The k-meshes have 16 to 45 points.", "The Curie–Weiss temperature is much rougher than an ordering temperature, and can have the wrong sign where couplings compete.", "With the same couplings, quantum spins S would have mean-field and Curie–Weiss temperatures (S + 1)/S times as large as these classical ones.", "The remaining notes are on the crystal's structure and ground state.", "A partly filled 5f shell has several states in r²SCAN, and a calculation can end in one that is up to 0.1 eV per atom above the lowest, with another gap and another ranking of the magnetic orders. In our tests against measurement, r²SCAN bound uranium's fluorides and chlorides too strongly, by 0.06 to 0.24 eV per atom, and most at its highest valences.", "The ground state's moments on uranium are the spins alone, without the orbital moments that spin–orbit coupling brings. The real moments on uranium, and their order, may be quite different, or they may vanish.", "r²SCAN puts the filled 5f levels of uranium too high and the empty ones too low, so the real gap may be much wider than r²SCAN's, as it was by 1.5 to 2 eV in our tests of three dioxides.", "With spin–orbit coupling a gap in r²SCAN+rVV10 is usually too narrow, so it needn't be nearer the real one than the gap without.", "r²SCAN+rVV10 can choose the wrong magnetic order, or give one to a crystal that really has none."], "caution": "Some of these results are doubtful; see the notes after them.", "structure": {"cell": {"a": 8.57, "c": 4.469}, "sites": [["U", "2a", 0, 0, 0], ["Cl", "8h", 0.0776, 0.278, 0], ["F", "2b", 0, 0, 0.5]], "relaxed_in": "r²SCAN+rVV10", "starting_structure": "a calculated one from the Alexandria database"}, "values": {"neel_temperature_K": null}, "ground_state": {"method": "r²SCAN+rVV10", "program": "dft", "energy_above_hull_meV_per_atom": 3, "magnetic_order": "antiferromagnetic"}, "notes_on_the_results": {"notes": ["Because of the f moments of U, none of the figures below is given as a value.", "They are fitted to E = −Σ J e·e over pairs of unit vectors, so a positive J favours parallel spins. There are 5 couplings, out to 9.0 Å, which take in those of longer bonds. Of the couplings, 1 is too small to tell from none, and taken as none. The fit misses the energies by 0.00 meV per spin, where those energies span 0.68 meV per spin. The spins are U 1.0 μB, by the orders' net moments. Spin–orbit coupling is left out, and the functional describes the f moments of U badly, so what follows may be far from the truth.", "The chief couplings in meV, each with the first atom's number of such neighbours and how their spins lie: U–U −0.28 (2 at 4.47 Å, opposed), +0.02 (8 at 6.46 Å, half opposed), −0.01 (4 at 8.57 Å, half opposed), 0.00 (2 at 8.94 Å, parallel).", "All of one atom's couplings add up to: U +0.55 meV. In such a sum each counts as positive where it favours this order. In the model, parallel spins lie 0.50 meV per spin above this order, with the structure held.", "Cooled in UppASD, the model ends in a spiral or canted state, 0.03 meV per spin below this order. That gain is 8.4% of the cooled state's energy. In that state the U–U pairs at 6.46 Å that are opposed in this order have a mean cosine of 0.00, and the U–U pairs at 6.46 Å that are parallel in this order have a mean cosine of 0.00.", "In a classical Monte Carlo (UppASD) the cooled state orders at 0.84 K, against 2.3 K in mean field. That state isn't the collinear order that was calculated. The Curie–Weiss temperature is −1.8 K for these classical spins."]}, "run_times": {"this_property": ["r²SCAN+rVV10 single point, 12 runs (spin-polarised): from 5 s (12 atoms, 40 k-points) to 17 s (24 atoms, 16 k-points) on 16 vCPUs, summing to 2.0 min.", "r²SCAN+rVV10 single point, 4 runs (12 atoms, spin-polarised): from 12 s to 16 s (both of those: 45 k-points) on 4 vCPUs (Intel Xeon), summing to 58 s.", "UppASD, classical Heisenberg Monte Carlo temperature scan with the model's ground state (2 spins and 16 couplings per cell, supercells of some thousands of spins): 23 s on 16 vCPUs (Intel Xeon).", "Together these used 41 vCPU-minutes."]}}